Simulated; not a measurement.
{"formula": "CsKCl2F2", "space_group": "I4mm", "property": "relaxed structure and formation energy", "method": {"name": "r²SCAN", "program": "dft", "known_error": "On oxides and halides in our tests, it missed measured formation enthalpies by 0.07 eV per atom and volumes by 1% on average. Its competing phases and elements may have used any of our builds. Put on one zero, their energies agreed within 0.13 meV per atom in nine of ten, but about one magnetic run in fifty ended in another state."}, "notes": ["A learned potential took the relaxation's first steps, and DFT finished it. No distortion of lower symmetry was looked for, except any that an order of spins or orbitals brings, so the crystal may be unstable against one.", "The hull is built from a list of measured and predicted phases of these elements, in the same method. Most of those were relaxed by a learned potential and then loosely by DFT, which in a few left the potential's cell as it was.", "A label such as Cl1 counts that element's sites, in the structure's order.", "The formation energy is relative to bcc Cs, bcc K, Cl₂ molecules and F₂ molecules.", "Our list of phases has no other structure of this formula, so none was compared.", "The gap of a halide in r²SCAN is typically 25 to 35% too narrow, by our tests."], "values": {"formation_energy_eV_per_atom": -1.989, "energy_above_hull_meV_per_atom": 23, "cohesive_energy_eV_per_atom": 2.97, "band_gap_eV": 3.21, "gap_is_direct": false, "least_direct_gap_eV": 3.38, "density_g_per_cm3": 3.02, "volume_Å3_per_atom": 25.76, "magnetic_order": "none", "dimensions_of_bonding": 3, "is_polar": true, "nearest_neighbours_Å": {"Cl–Cl": 2.1, "Cl–F": 2.19, "K–F": 2.51, "Cs–F": 2.91}, "neighbours": {"Cs": "5 F (4 at 2.91 and 1 at 3.02 Å) and 4 Cl at 3.64 Å", "K": "5 F (1 at 2.51 and 4 at 2.84 Å) and 4 Cl at 3.51 Å", "Cl1": "1 Cl at 2.10 Å and 4 Cs at 3.64 Å", "Cl2": "1 Cl at 2.10 Å, 1 F at 2.19 Å (Cl–Cl–F 180°) and 4 K at 3.51 Å", "F1": "1 K at 2.51 Å and 4 Cs at 2.91 Å", "F2": "1 Cl at 2.19 Å, 4 K at 2.84 Å and 1 Cs at 3.02 Å"}, "lowest_mixture_of_other_formulas": [{"formula": "CsClF", "space_group": "I4/mmm", "share_of_atoms": 0.5, "formation_energy_eV_per_atom": -2.007, "structure_is_by_analogy": true}, {"formula": "KClF", "space_group": "I4/mmm", "share_of_atoms": 0.5, "formation_energy_eV_per_atom": -2.017, "structure_is_from": "OQMD"}], "energy_above_that_mixture_meV_per_atom": 23}, "structure": {"cell": {"a": 4.015, "c": 19.171}, "sites": [["Cs", "2a", 0, 0, 0], ["K", "2a", 0, 0, 0.3359], ["Cl", "2a", 0, 0, 0.6184], ["Cl", "2a", 0, 0, 0.728], ["F", "2a", 0, 0, 0.4669], ["F", "2a", 0, 0, 0.8422]], "relaxed_in": "r²SCAN", "before_relaxation": {"source": "a calculated one from the Open Quantum Materials Database", "space_group": "I4mm", "cell": {"a": 3.942, "c": 18.7}, "sites": [["Cs", "2a", 0, 0, 0], ["K", "2a", 0, 0, 0.3322], ["Cl", "2a", 0, 0, 0.6114], ["Cl", "2a", 0, 0, 0.7233], ["F", "2a", 0, 0, 0.4668], ["F", "2a", 0, 0, 0.8412]]}}, "notes_on_the_results": {"notes": ["No moments survive from a start with parallel spins.", "The band gap is indirect, from the zone-boundary point k = (0.5, 0.5, 0) to the zone-boundary point k = (0, 0, 1). The least direct gap lies at the zone-boundary point k = (0, 0, 1). Here k is in the reciprocal axes of the conventional cell."]}, "run_times": {"relaxation_and_ground_state": ["The learned potential PET-MAD, first guess at the structure, which DFT may not use (6 atoms): 10 s on 4 vCPUs (AMD EPYC).", "r²SCAN single point (6 atoms, 64 k-points, spin-polarised): 16 s on 4 vCPUs (Intel Xeon).", "r²SCAN relaxation, 2 runs (6 atoms): 11 s (243 k-points, 2 steps) and 26 s (64 k-points, 9 steps) on 4 vCPUs (Intel Xeon).", "r²SCAN single point with band energies, 2 runs (6 atoms, 64 k-points): 11 s (bands at 56 k-points) and 14 s (bands at 7 k-points) on 4 vCPUs (Intel Xeon).", "Together these used 5.9 vCPU-minutes."]}}